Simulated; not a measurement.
{"title": "Diffusion of Sb through MoP, by Mo vacancies", "series": ["Guests in MoP, on the Mo site", "Sb in conducting borides, oxides and phosphides, on a metal's site"], "method": "Plane-wave PAW DFT in our DFT code, in a neutral periodic cell of the ideal crystal, of fixed size, at 0 K, with no zero-point energy or spin–orbit coupling. The learned potentials PET-MAD-S 1.6 and PET-OMat-S 1.0 proposed starting structures, and give none of the values. r²SCAN relaxed them with quicker settings: a 2×2×2 k-mesh, a smearing of 0.2 eV, coarser grids, larger cores for a host's late metals, and plane waves that fade out around 390 eV. r²SCAN's energies are single points at those structures, on a 5×5×5 mesh (interpolated from a coarser one) with that cutoff at 450 eV and a search for lower electronic and magnetic states, and are extrapolated from a smearing of 0.1 eV to none. PBEsol, RPBE and optB86b-vdW gave single points on the coarse mesh, with spin only where r²SCAN has moments and with those structures stretched to each one's own lattice, and take r²SCAN's correction for the mesh.", "search": "As the barrier was high, each potential led a search of its own. In the one that is kept, the potential found 36 forms and tried 276 paths between them. Over both, r²SCAN made 48 relaxations, screened the saddles that could matter by single points, and made 58 climbing-image elastic bands, from bent starts. No saddle's vibrations were calculated. The search allows one vacancy, within 5.8 Å of the guest, and at most one host atom on a wrong site, so it leaves out clusters of vacancies. This is diffusion through the perfect lattice, while in a real film grain boundaries are often much faster.", "definitions": "The migration barrier is the highest saddle of the lowest path found on which the guest can travel without end, over the defect's lowest form. The pair has to travel as a whole, so the vacancy must also get round the guest, or leave it and come back. A binding energy is positive where the two attract. The activation energies are the highest saddle over the lone guest on its site, with and without the cost of making the vacancy, and hold at low temperature while few guests are paired. But where a vacancy costs less than the binding energy, most guests on these sites are paired in equilibrium, so the one with equilibrium vacancies counts from the pair, and equals the migration barrier. Clusters aren't allowed for. A guest that prefers another sort of site has to pay that difference too. A removed host atom goes to a reservoir at either of two limits. Each is where the host meets that pure element (body-centred cubic Mo; black P) or, if that comes first, where the other element's vacancies cost nothing. Each method has its own limits, which are named as in r²SCAN. These are outer bounds, which ignore antisites, the host's other compounds and any that the guest would form. A relaxation volume is by how much the defect would swell the crystal at a fixed shape (which the bulk modulus also assumes), and directions are on the conventional cell's three axes.", "known_errors": "Against measurements, the main method's activation energies with equilibrium vacancies, taken at a pure element's chemical potential or midway between the two and not at these records' narrower limits, were 51% off on average (2.25 eV, and at worst 101% too high, for Mo in MoSi₂) for 10 cases in TiC, ZrC, NbC, NiAl, MoSi₂, TiSi₂, CoSi₂ and TiN, and 9 were too high. That misses our mark for the values. The other functionals erred alike. The cell's size and the search's limits explain a part. The rest, which wasn't tested, is probably that real samples are off stoichiometry, and diffuse by clusters of defects or along boundaries. So diffusion in a real film may be many decades faster. The barrier wasn't checked apart from the other terms. In tests, a final mesh 1.6 times as dense moved 9 barriers by 0.01 eV on average (0.4% of their size, and 0.03 eV at most), and 21 vacancies' formation energies by 0.03 eV on average (1.4% of their size, and 0.13 eV at most). Cells of twice the size moved 14 barriers by 0.09 eV on average (3.0% of their size, and 0.39 eV at most), and 12 vacancies' formation energies by 0.07 eV on average (2.3% of their size, and 0.29 eV at most). VASP in our DFT code's place moved 7 barriers by 0.01 eV on average (0.3% of their size, and 0.02 eV at most), and 4 vacancies' formation energies by 0.01 eV on average (0.3% of their size, and 0.02 eV at most). The search can miss a lower path or form. Of 53 routes that a test searched again, twice as hard and with other potentials, 4 ended with a saddle or a resting form over 0.1 eV lower, and 2 with one that much higher, by up to 23% of the barrier. Binding energies are less sure in proportion. The denser mesh moved 7 of them by 0.03 eV on average (9% of their size, and 0.06 eV at most), and the larger cells moved 10 by 0.04 eV (10%, and 0.14 eV at most).", "doubts": ["Some of these results are doubtful; see the notes after them."], "host": {"name": "MoP", "structure": "WC type", "space_group": "P-6m2 (187)", "r²SCAN lattice constants, Å": [3.236, 3.236, 3.181], "r²SCAN bulk modulus, GPa": 233, "supercell": "128 sites, at least 12.73 Å from their images", "formation energy, eV per atom": {"r²SCAN": -0.71, "PBEsol": -0.76, "RPBE": -0.63, "optB86b-vdW": -0.69}, "r²SCAN mean Bader charges, e": {"Mo": 0.81, "P": -0.81}, "r²SCAN chemical potentials, in eV from the pure elements'": {"Mo-rich": {"Mo": 0.0, "P": -1.41}, "P-rich": {"Mo": -1.41, "P": 0.0}}}, "values": {"migration barrier, eV": {"r²SCAN": 3.79, "PBEsol": 3.84, "RPBE": 3.67, "optB86b-vdW": 3.91}, "vacancy's formation energy, eV": {"against pure Mo": {"r²SCAN": 2.31, "PBEsol": 2.41, "RPBE": 2.08, "optB86b-vdW": 2.24}, "Mo-rich": {"r²SCAN": 2.31, "PBEsol": 2.41, "RPBE": 2.08, "optB86b-vdW": 2.24}, "P-rich": {"r²SCAN": 0.9, "PBEsol": 0.88, "RPBE": 0.82, "optB86b-vdW": 0.87}}, "activation energy with equilibrium vacancies, eV": {"Mo-rich": {"r²SCAN": 5.62, "PBEsol": 5.82, "RPBE": 5.31, "optB86b-vdW": 5.71}, "P-rich": {"r²SCAN": 4.2, "PBEsol": 4.29, "RPBE": 4.06, "optB86b-vdW": 4.34}}, "binding energy of the lowest pair, eV": {"r²SCAN": 0.48, "PBEsol": 0.43, "RPBE": 0.43, "optB86b-vdW": 0.43}, "activation energy at a fixed concentration of vacancies, eV": {"r²SCAN": 3.31, "PBEsol": 3.41, "RPBE": 3.24, "optB86b-vdW": 3.48}, "r²SCAN binding energy of a pair 5.6 Å apart, partly with the quicker settings, eV": 0.09, "the path's highest hop that moves the guest": {"in which": "the guest moves 4.04 Å", "its top over the lowest pair, eV": {"r²SCAN": 3.68, "PBEsol": 3.84, "RPBE": 3.67, "optB86b-vdW": 3.91}}, "directions": "That barrier is for travel within the (0 0 1) plane or any equivalent. A vacancy that goes further than 5.8 Å from the guest wasn't tried, and might open more directions at that barrier.", "migration barrier in all three dimensions (an upper bound), eV": {"r²SCAN": 4.56, "PBEsol": 4.48, "RPBE": 4.31, "optB86b-vdW": 4.44}, "agreement": "r²SCAN, PBEsol, RPBE and optB86b-vdW put the migration barrier from 3.67 to 3.91 eV, a spread of 6% of r²SCAN's value."}, "rates": {"about": "Each is log₁₀ of a rate in s⁻¹, as ν exp(−E/kT) with that functional's energy. ν is 5.6 THz, the frequency in a sine-shaped well of the limiting hop's r²SCAN height, length and mass. That leaves out the entropy and the number of equivalent hops, which can add two or more decades, and an error of 0.1 eV is 0.75 decades at 400 °C.", "one pair's passages over the highest saddle": {"100 °C": {"r²SCAN": -38.4, "PBEsol": -39.1, "RPBE": -36.8, "optB86b-vdW": -40.0}, "400 °C": {"r²SCAN": -15.6, "PBEsol": -16.0, "RPBE": -14.7, "optB86b-vdW": -16.5}, "800 °C": {"r²SCAN": -5.0, "PBEsol": -5.3, "RPBE": -4.5, "optB86b-vdW": -5.6}}}, "the lowest form, in r²SCAN": {"form": "The guest is on a site of Mo, 0.15 Å from its centre. Empty site: Mo (3.1 Å from the guest).", "guest's nearest atoms' distances, Å": {"P": [2.59, 2.59, 2.61, 2.61, 2.67, 2.67], "Mo": [3.18, 3.21, 3.21, 3.24, 3.32, 3.35]}, "guest's Bader charge, e": 0.78, "guest's Bader volume, Å³": 17.4, "guest's moment, μB": 0.0, "relaxation volume, Å³": 11.0, "atoms around the guest (x y z from it, Å)": "P 1.60 -1.05 -1.74; P 1.60 -1.05 1.75; P -0.14 1.96 -1.71; P -0.14 1.96 1.71; P -1.83 -0.99 -1.68; P -1.83 -0.99 1.68; Mo 1.48 2.82 0.00; Mo -0.15 -0.04 -3.21; Mo -0.15 -0.04 3.21; Mo 1.50 -2.87 0.00; Mo -1.78 2.80 0.00; Mo -1.77 -2.85 0.00; Mo -3.43 -0.01 0.00"}, "the highest saddle, in r²SCAN": {"on a hop in which": "an atom of P moves 1.35 Å and an atom of P moves 1.07 Å", "guest's nearest atoms' distances, Å": {"P": [2.63, 2.67, 2.69, 3.27, 3.28], "Mo": [2.66, 2.76, 2.76, 2.77, 3.4]}, "guest's Bader charge, e": 0.21, "guest's Bader volume, Å³": 19.3, "guest's moment, μB": 0.0, "relaxation volume, Å³": 10.8, "atoms around the guest (x y z from it, Å)": "P 0.96 -0.56 -2.38; Mo 1.81 -1.13 1.59; P -0.76 2.35 0.99; P -2.44 -0.53 1.00; Mo 2.61 0.49 -0.72; Mo 0.91 -2.51 -0.72; Mo -0.82 0.40 2.62; P -0.74 2.24 -2.27; P -2.32 -0.49 -2.26; Mo 0.92 3.21 -0.66; Mo -2.33 -2.41 -0.66; P -0.68 -3.30 0.92"}, "path": {"about": "Energies here are r²SCAN's with the quicker settings, over form A, which is the lowest with the final ones. These hops can be repeated without end, and each round advances the guest by 2.8 Å along [1 2 0] on average.", "forms": {"A": {"energy, eV": 0.0, "form": "The guest is on a site of Mo, 0.15 Å from its centre. Empty site: Mo (3.1 Å from the guest)."}, "B": {"energy, eV": 0.22, "form": "The guest is on a site of P, 0.43 Å from its centre. Empty or shared sites: Mo (2.0 Å from the guest), Mo (2.8 Å from the guest). An atom of P (2.6 Å from the guest) lies off the sites, 2.29 Å from an atom of P."}, "C": {"energy, eV": 0.25, "form": "The guest is on a site of Mo, 0.32 Å from its centre. Empty site: Mo (4.3 Å from the guest)."}, "D": {"energy, eV": 3.13, "form": "The guest lies off the sites, 1.11 Å from the nearest. Empty or shared sites: Mo (1.1 Å from the guest), P (1.4 Å from the guest), Mo (3.5 Å from the guest), Mo (3.6 Å from the guest). An atom of Mo (2.7 Å from the guest) lies off the sites, 2.3 Å from an atom of P. An atom of P (3.2 Å from the guest) lies off the sites, 2.2 Å from an atom of P."}, "E": {"energy, eV": 3.65, "form": "The guest lies off the sites, 1.08 Å from the nearest. Empty or shared sites: Mo (1.1 Å from the guest), P (1.4 Å from the guest), Mo (3.6 Å from the guest), Mo (3.6 Å from the guest), P (4.2 Å from the guest). An atom of Mo (2.7 Å from the guest) lies off the sites, 2.36 Å from an atom of P. An atom of P (3.7 Å from the guest) lies off the sites, 2.28 Å from an atom of P. An atom of P (3.7 Å from the guest) lies off the sites, 2.28 Å from an atom of P."}}, "hops": [{"from": "B", "to": "C", "in which": "an atom of P moves 1.81 Å and the guest moves 1.7 Å", "top, eV": 0.91}, {"from": "C", "to": "D", "in which": "an atom of P moves 2.0 Å and an atom of Mo moves 1.52 Å", "top, eV": 3.26}, {"from": "D", "to": "E", "in which": "an atom of P moves 1.35 Å and an atom of P moves 1.07 Å", "top, eV": 3.73}, {"from": "E", "to": "D", "in which": "an atom of P moves 1.35 Å and an atom of P moves 1.07 Å", "top, eV": 3.73}, {"from": "D", "to": "C", "in which": "an atom of P moves 2.0 Å and an atom of Mo moves 1.52 Å", "top, eV": 3.26}, {"from": "C", "to": "C", "in which": "the guest moves 4.04 Å", "top, eV": 3.67}, {"from": "C", "to": "C", "in which": "an atom of Mo moves 3.25 Å", "top, eV": 3.43}, {"from": "C", "to": "B", "in which": "an atom of P moves 1.81 Å and the guest moves 1.7 Å", "top, eV": 0.91}]}, "notes_on_the_results": {"doubts": ["A host atom's hop limits the path, and atoms can take wrong sites well under its top. Cycles with two host atoms on wrong sites weren't tried, so the barrier is an upper bound."]}, "run_times": ["r²SCAN relaxation of the perfect supercell, in our DFT code (128 atoms): 72 s on 16 vCPUs (AMD EPYC).", "r²SCAN single points at the full cutoff, on the fine mesh with a search for lower electronic states, and on the coarse mesh, in our DFT code (128 atoms): 1,116 s on 16 vCPUs (Intel Xeon).", "single points in PBEsol, RPBE, optB86b-vdW, in our DFT code, 2 runs (127 to 128 atoms): 131 to 164 s each on 8 vCPUs (AMD EPYC).", "relaxations of a reference crystal or molecule in each functional, in our DFT code, 8 runs (1 to 8 atoms): 5 to 62 s each on 8 vCPUs (AMD EPYC).", "a search for forms and paths with the learned potential PET-OMat-S 1.0, which only proposes structures (127 atoms): 1,666 s on 8 vCPUs (AMD EPYC).", "a stretch of the search for the lowest path, which is many r²SCAN relaxations and elastic bands, in our DFT code, 2 runs (127 atoms): 649 to 1,372 s each on one H100.", "a search for forms and paths with the learned potential PET-MAD-S 1.6, which only proposes structures (127 atoms): 4,789 s on 8 vCPUs (Intel Xeon).", "r²SCAN single points at the full cutoff, on the fine mesh with a search for lower electronic states, and on the coarse mesh, in our DFT code, 5 runs (127 to 128 atoms): 34 to 46 s each on one H100.", "single points in PBEsol, RPBE, optB86b-vdW, in our DFT code, 2 runs (127 to 128 atoms): 21 to 27 s each on one H100.", "a search for single sites' forms with the learned potential PET-OMat-S 1.0, which only proposes structures, 2 runs (127 to 128 atoms): 43 to 412 s each on 4 vCPUs (AMD EPYC, Intel Xeon).", "r²SCAN relaxations of one site, in our DFT code, 2 runs (127 to 128 atoms): 73 to 131 s each on 8 vCPUs (AMD EPYC, AMD EPYC 9755).", "r²SCAN single points at the full cutoff, on the fine mesh with a search for lower electronic states, and on the coarse mesh, in our DFT code (127 atoms): 407 s on 32 vCPUs (AMD EPYC)."]}